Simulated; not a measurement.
{"formula": "AgAu7In2Sn2", "space_group": "I4/mmm", "property": "electric field gradients and quadrupole couplings", "method": {"name": "r²SCAN", "program": "dft", "known_error": "In our tests on 74 crystals, 83 quadrupole couplings of various elements lay typically 10% from the measured ones, and within 25% four times in five, though small ones can be far off."}, "notes": ["Spin–orbit coupling is left out, which can move the gradients at and beside Au, In and Sn. In our tests it moved some heavy elements' by next to nothing, and Bi's in Bi₂Se₃ by over half."], "caution": "Some of these results are doubtful; see the notes after them.", "values": {"sites": null}, "structure": {"cell": {"a": 3.97, "c": 34.185}, "sites": [["Ag", "2a", 0, 0, 0], ["Au", "2b", 0, 0, 0.5], ["Au", "4e", 0, 0, 0.2976], ["Au", "8g", 0, 0.5, 0.0651], ["In", "4e", 0, 0, 0.376], ["Sn", "4e", 0, 0, 0.2152]], "relaxed_in": "r²SCAN", "starting_structure": "a calculated one from the Alexandria database"}, "ground_state": {"method": "r²SCAN", "program": "dft", "energy_above_hull_meV_per_atom": 75, "magnetic_order": "none"}, "notes_on_the_results": {"notes": ["The gradients are for atoms at rest. Vzz is the tensor's principal value of largest size, in 10²¹ V/m², and η its asymmetry. C_Q is the size of eQVzz/h, for ¹⁹⁷Au, which has spin 3/2 and Q = +547 mb (Stone, IAEA, INDC(NDS)-0833, 2021). A site's number counts its element's sites in the structure's order. None is given as a value, since a gradient at Au didn't settle.", "The gradient at Au1 didn't settle, since its Vzz of about −1.15 changes by 0.62 on a coarser mesh of k-points.", "At Au2, Vzz = −18.7 along c (along its bonds to In and Sn) and η = 0.00, so ¹⁹⁷Au has C_Q = 247 MHz and its NQR line at 123 MHz.", "At Au3, Vzz = +8.72 along c and η = 0.02, so ¹⁹⁷Au has C_Q = 115 MHz and its NQR line at 57.6 MHz.", "By Löwdin's projections, Au2's d orbitals hold 9.59 electrons, and dxy + dx²−y² − (dxz + dyz)/2 − dz² is +0.01, with z along the axis of Vzz; Au3's d orbitals hold 9.71 electrons, and dxy + dx²−y² − (dxz + dyz)/2 − dz² is 0.00, with z along the axis of Vzz. These counts move charge from anions to cations, so they compare only between sites with like neighbours, and to about 0.03 electron. A positive imbalance makes Vzz more positive, but uneven p orbitals, which aren't counted, often outweigh it.", "Vzz at other sites: Ag +0.73, In −20.8, Sn +0.58. Vzz at Ag and Sn is unsure, since it changes much with the k-points.", "At another element's site that isn't called unsure, a coarser mesh of k-points may change the gradient by up to a quarter, or by 0.04 × 10²¹ V/m² where it is small.", "The remaining notes are on the crystal's structure and ground state.", "The crystal's relaxation began in space group C2/m with 12 atoms in the primitive cell, and ended within 0.03 Å of the higher symmetry of space group I4/mmm."]}, "run_times": {"this_property": ["r²SCAN single point with electric field gradients, 2 runs (12 atoms, 800 eV cutoff): 67 s (392 k-points) and 2.0 min (768 k-points) on 16 vCPUs (Intel Xeon).", "r²SCAN single point (12 atoms, 392 k-points): 36 s on 16 vCPUs (Intel Xeon).", "Together these used 60 vCPU-minutes."]}}